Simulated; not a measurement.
{"formula": "YScMgRu", "space_group": "P4mm", "property": "Bader charges", "method": {"name": "r²SCAN, with Bader's analysis of the density", "program": "our DFT code", "known_error": "In our tests on over 100 crystals, our DFT code's and VASP's mean charges of an element differed by 0.01 e in the median, and by about 0.3 e at most, in perchlorates, where our DFT code's match a calculation with all the electrons."}, "notes": ["A Bader charge is not an oxidation state: in a salt it's usually smaller, and in an alloy it also counts how the atoms share the space.", "Our own script averages the atoms' charges, and gives any maximum of the density on a bond between two like atoms of a non-metal or metalloid to those atoms.", "Electrons between the atoms, as in an electride, count as an atom's unless the density has a maximum there."], "structure": {"cell": {"a": 3.345, "c": 7.916}, "sites": [["Y", "1a", 0, 0, 0], ["Sc", "1a", 0, 0, 0.398], ["Mg", "1b", 0.5, 0.5, 0.6789], ["Ru", "1b", 0.5, 0.5, 0.2206]], "relaxed_in": "r²SCAN", "starting_structure": "a calculated one from the Open Quantum Materials Database"}, "values": {"mean_charges_e": {"Y": 1.34, "Sc": 1.36, "Mg": -0.23, "Ru": -2.47}, "mean_basin_volumes_Å3": {"Y": 18.1, "Sc": 13.1, "Mg": 25.8, "Ru": 31.7}}, "ground_state": {"method": "r²SCAN", "program": "our DFT code", "energy_above_hull_meV_per_atom": 16, "magnetic_order": "none"}, "run_times": {"this_property": ["Our DFT code, r²SCAN single point with Bader charges (4 atoms, 2,352 k-points): 32 s on 4 vCPUs (AMD EPYC)."]}}